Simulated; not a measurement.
{"property": "formation energy and charge levels of a defect in a 2D semiconductor or insulator", "host": "monolayer h-BN (honeycomb)", "formula": "BN", "defect": "an adatom of Ni", "symbol": "Ni_ad", "series": ["Adatoms on monolayer h-BN, with what is put in changing", "Monolayers with Ni as an adatom, with the host changing"], "method": "Plane-wave PAW DFT in our DFT code, on a free-standing monolayer that repeats only in its plane, with no symmetry and no vibrations. r²SCAN+rVV10 made 95 rough relaxations in a cell of 50 sites at one k-point, from different sites, remade bonds, random moves and net spins, and from the lowest neutral shapes among 120 relaxations in the learned potential PET-MAD and in another. r²SCAN+rVV10 relaxed the lowest few at each charge in the main cell of 162 sites at Γ, and HSE06, which has no dispersion here, relaxed the lowest few of those, and each charge's shape at the next. r²SCAN+rVV10 also tried HSE06's lowest. rev-vdW-DF2 relaxed only r²SCAN+rVV10's lowest, or failing that HSE06's. Each of these three functionals has its own lattice, which is held. Forces were brought under 0.025 eV/Å. The charges from −2 to +2 were tried. The screened hybrid is a single point on HSE06's structure. It is r²SCAN with a share of exact exchange that follows the sheet's calculated screening, from 18% at short range to 100% at long range. Spin–orbit coupling is only in the values that name it, which are single points with any moment along the normal. Each listed charge's lowest state in the main cell was tested by our DFT code's search for lower electronic states. A charged cell is corrected to a lone defect by our own form of the dielectric-slab correction (after Komsa and others, Phys. Rev. X 4, 031044), with r²SCAN+rVV10's static polarisabilities and the far atoms' potentials. VASP 6.6.1 repeated r²SCAN+rVV10's structures as single points.", "lab_check_and_known_error": "This kind missed its lab check for levels, sites and ionisation energies, and passed it for the type of doping. The levels were measured by tunnelling in Mo and W dichalcogenides on substrates, while these sheets are free, and are themselves uncertain by 0.1 to 0.35 eV. With spin–orbit shifts added, HSE06's one-electron levels missed 21 measured depths by 0.30 eV on average (14% of the gap, against a mark of 10%), mostly by being shallower, and ordered 87% of clearly different pairs rightly. Its charge transition levels missed 12 by 0.29 eV (15%), the screened hybrid's by 0.27 (14%), and both ordered only 55% rightly. HSE06 had the measured type of doping in 24 of 26 cases, and the site, shape or spin in 10 of 14, some of them measured on thicker crystals, and two hosts' ionisation energies missed by 3% on average. Before doubtful measurements were set aside those were 25 of 29, 10 of 15 and, for three hosts, 6%. No formation energy was checked against a measurement. In r²SCAN+rVV10, and mostly in Mo and W dichalcogenides, a cell about twice as large moved formation energies and levels by 0.02 eV on average (under 1% of the mean energy or gap), though a shallow carrier's can move by 0.2. In that functional VASP repeated 49 formation energies to 0.02 eV on average (0.7% of their mean size), and 99 levels to under 0.01 eV (0.3% of the gap). In 59 cases from across this kind, a search with three times the starts found an HSE06 state that was over 0.1 eV lower (4% of a typical gap) at 10 of 195 charges, by up to 0.85 eV, though at none in a Mo or W dichalcogenide.", "definitions": "A defect counts as named while its guests stay near their sites and no other atom leaves its own by most of a bond. Other defects of the same atoms, such as swaps, weren't searched in full. Charge transition levels are thermodynamic, between the lowest shapes and spins found at each charge, and include the weakly screened energy of charging a sheet in vacuum. Of the band gaps, only the screened hybrid's and G₀W₀'s have that energy too, so a level just beyond another method's edge (a negative depth) can be inside a free sheet's gap. The screened hybrid's depths can be a few tenths of an eV too large, as its gap is mostly wider than G₀W₀'s and lacks spin–orbit coupling. A substrate or a dielectric would narrow the gap, and make donors and acceptors shallower. A carrier spreads over the cell if its mean weight on the outer half of the atoms is over 60% of that on all. A charge that is only such a carrier isn't counted, and a method that doesn't hold a charge has no value for its levels. A defect that is positive at mid-gap acts as a donor, and one that is negative as an acceptor, while a neutral one may still be a deep trap. There two charges are given where a level lies within 0.1 eV, and a neutral defect's spread carrier counts as given up. The screening length is 2π times the in-plane polarisability. One-electron levels are Kohn–Sham eigenvalues above that method's valence band, aligned by the far atoms with no charge correction. They're among the ten bands on either side of the last filled one, less those that spread over the cell. Without spin or spin–orbit coupling each holds two electrons. HSE06's solid reservoirs have r²SCAN+rVV10's cells, which are scaled to its own minimum unless they hold layers, chains or molecules. In a limit that is rich in one of the host's elements, the monolayer sets the other's, and no further compound is considered. A method in which the monolayer is unstable against its elements has no such limits. Heights count from the bent sheet, and nearest atoms are in Å from the defect's middle, with z along the normal. Moments are Hirshfeld's. A small v is a vacancy.", "notes": ["The bottom of this sheet's conduction band is a weakly bound state near the vacuum level, so depths from it are less sure.", "The functionals differ over magnetic metals, and HSE06 suits them least, so formation energies from metallic Ni are less sure, though the levels don't rest on that. In HSE06, r²SCAN+rVV10 and rev-vdW-DF2 that metal has 0.9, 0.7 and 0.6 μB, and a cohesion of 3.4, 4.8 and 4.9 eV an atom.", "Ni_ad(0) is counted, in r²SCAN+rVV10 and the runs that start from it, with a net spin of 0 μB and another shape. There: One Ni lies 1.80 Å from the sheet's middle plane, in line with a site of N along the normal, with 1 N at 1.84 Å and 3 B at 2.28 Å.", "Ni_ad(0) has another spin within 0.05 eV in HSE06, so its spin is undecided.", "Ni_ad(-1) is counted, in r²SCAN+rVV10 and the runs that start from it, with another shape. There: One Ni lies 1.72 Å from the sheet's middle plane, in line with a site of N along the normal, with 1 N at 1.93 Å and 3 B at 2.17 Å.", "At the charge +2, HSE06 didn't hold a further hole at the defect.", "In HSE06 the level to the charge -2 lies well inside the conduction band, and isn't listed."], "host_values": {"lattice_constants_Å": {"HSE06": [2.495], "r²SCAN+rVV10": [2.499], "rev-vdW-DF2": [2.509]}, "bonds_in_HSE06_Å": {"B–N": [1.44]}, "band_gap_eV": {"HSE06": 5.67, "screened hybrid": 7.72, "r²SCAN+rVV10": 5.21, "rev-vdW-DF2": 4.36, "r²SCAN+rVV10 with spin–orbit coupling": 5.21, "G₀W₀ from r²SCAN, on HSE06's structure": 7.34}, "valence_band_from_the_vacuum_eV": {"HSE06": -6.57, "screened hybrid": -7.85, "r²SCAN+rVV10": -6.04, "rev-vdW-DF2": -5.97, "r²SCAN+rVV10 with spin–orbit coupling": -6.04}, "static_screening_length_in_r²SCAN+rVV10_Å": 8.6, "formation_energy_eV_per_formula_unit": {"HSE06": -2.67, "r²SCAN+rVV10": -2.69, "rev-vdW-DF2": -2.55}}, "formation_energy_when_neutral_eV": {"caution": "Some of these results are doubtful; see the notes after them.", "from fcc Ni": {"HSE06": 3.22, "r²SCAN+rVV10": 4.19, "rev-vdW-DF2": 3.73, "r²SCAN+rVV10 in VASP": 4.22}, "notes_on_the_results": {"caution": ["At the charge 0, r²SCAN+rVV10 has another shape or spin than HSE06, and rev-vdW-DF2 starts from that."]}}, "energy_released_as_the_free_neutral_atom_joins_the_sheet_eV": {"HSE06": 0.15, "r²SCAN+rVV10": 0.66, "rev-vdW-DF2": 1.14}, "charge_with_the_Fermi_level_at_mid_gap": {"HSE06": "0", "screened hybrid": "0", "r²SCAN+rVV10": "0", "rev-vdW-DF2": "0"}, "charges_stable_within_the_gap": {"HSE06": [1, 0, -1], "screened hybrid": [1, 0, -1]}, "charge_transition_levels": [{"transition": "(+1/0)", "caution": "Some of these results are doubtful; see the notes after them.", "from_the_vacuum_eV": {"HSE06": -4.85, "screened hybrid": -5.01, "r²SCAN+rVV10": -5.09, "rev-vdW-DF2": -5.72, "r²SCAN+rVV10 with spin–orbit coupling": -5.09, "r²SCAN+rVV10 in VASP": -5.09}, "above_the_valence_band_eV": {"HSE06": 1.72, "screened hybrid": 2.84, "r²SCAN+rVV10": 0.95, "rev-vdW-DF2": 0.25, "r²SCAN+rVV10 with spin–orbit coupling": 0.95}, "below_the_conduction_band_eV": {"HSE06": 3.95, "screened hybrid": 4.88, "r²SCAN+rVV10": 4.26, "rev-vdW-DF2": 4.11, "r²SCAN+rVV10 with spin–orbit coupling": 4.26}, "notes_on_the_results": {"caution": ["At the charge 0, r²SCAN+rVV10 has another shape or spin than HSE06, and rev-vdW-DF2 starts from that."]}}, {"transition": "(0/-1)", "from_the_vacuum_eV": {"HSE06": -1.8, "screened hybrid": -1.74, "r²SCAN+rVV10": -1.93, "rev-vdW-DF2": -2.12, "r²SCAN+rVV10 with spin–orbit coupling": -1.93, "r²SCAN+rVV10 in VASP": -1.91}, "above_the_valence_band_eV": {"HSE06": 4.77, "screened hybrid": 6.11, "r²SCAN+rVV10": 4.11, "rev-vdW-DF2": 3.86, "r²SCAN+rVV10 with spin–orbit coupling": 4.11}, "below_the_conduction_band_eV": {"HSE06": 0.9, "screened hybrid": 1.61, "r²SCAN+rVV10": 1.1, "rev-vdW-DF2": 0.51, "r²SCAN+rVV10 with spin–orbit coupling": 1.1}, "notes_on_the_results": {"caution": ["At the charge 0, r²SCAN+rVV10 has another shape or spin than HSE06, and rev-vdW-DF2 starts from that. At the charge -1, r²SCAN+rVV10 has another shape or spin than HSE06, and rev-vdW-DF2 starts from that."]}}], "agreement_of_the_methods": "HSE06, r²SCAN+rVV10 and rev-vdW-DF2 agree on the sign of the formation energy from the elements, and span 0.97 eV, or 23% of the largest. HSE06, screened hybrid, r²SCAN+rVV10 and rev-vdW-DF2 agree on its charge at mid-gap. From the vacuum, the 4 functionals' (+1/0) levels span 0.87 eV, or 15% of HSE06's gap. From the vacuum, the 4 functionals' (0/-1) levels span 0.38 eV, or 7% of HSE06's gap.", "states": [{"charge": 1, "method": "HSE06", "net_spin_μB": 1, "structure": "One Ni lies 1.80 Å from the sheet's middle plane, in a hollow, with 2 N at 2.12 Å and 1 B at 2.14 Å. The sheet bends by 0.2 Å across the cell.", "largest_moments_μB": ["Ni 0.95"], "Bader_charges_e": ["Ni +0.73"], "one_electron_levels_in_the_gap_eV": {"HSE06": ["2.29: up, empty, 82% on Ni, 11% on N, 7% on B", "4.89: up, empty, 46% on B, 28% on Ni, 26% on N", "5.38: up, empty, 65% on B, 26% on N, 9% on Ni", "5.51: up, empty, 64% on B, 29% on N, 7% on Ni", "5.64: up, empty, 41% on B, 35% on N, 24% on Ni", "2.55: down, empty, 82% on Ni, 11% on N, 8% on B", "3.38: down, empty, 89% on Ni, 5% on B, 5% on N", "4.86: down, empty, 44% on B, 30% on Ni, 26% on N", "5.42: down, empty, 69% on B, 26% on N, 5% on Ni", "5.52: down, empty, 64% on B, 29% on N, 6% on Ni"], "r²SCAN+rVV10 with spin–orbit coupling": ["1.27: empty", "1.52: empty", "1.84: empty", "4.08: empty", "4.14: empty", "4.61: empty", "4.66: empty", "4.77 (×2): empty", "4.98 (×2): empty", "5.10 (×3): empty", "5.20: empty"]}, "charge_correction_eV": 0.97, "nearest_atoms": ["Ni 0.00 0.00 1.95", "N 1.24 0.31 0.26", "N -1.24 0.31 0.27", "B 0.00 1.08 0.11", "B -1.26 -1.15 0.13", "B 1.26 -1.15 0.13", "N 0.00 -1.86 0.09"], "next_states_found": [{"higher_by_eV": {"HSE06": 1.0}, "net_spin_μB": 3, "structure": "One Ni lies 1.89 Å from the sheet's middle plane, in a hollow, with 3 N at 2.32 Å and 3 B at 2.43 Å. The sheet bends by 0.1 Å across the cell."}]}, {"charge": 0, "method": "HSE06", "net_spin_μB": 2, "structure": "One Ni lies 2.33 Å from the sheet's middle plane, in line with a site of N along the normal, with 1 N at 2.28 Å.", "largest_moments_μB": ["Ni 1.82"], "Bader_charges_e": ["Ni +0.02"], "one_electron_levels_in_the_gap_eV": {"HSE06": ["0.24 (×2): up, filled, 95% on Ni", "0.80 (×2): up, filled, 98% on Ni", "2.60: up, filled, 84% on Ni, 10% on N, 6% on B", "0.86 (×2): down, filled, 96% on Ni", "1.73 (×2): down, filled, 98% on Ni", "4.39: down, empty, 75% on Ni, 14% on N, 11% on B"], "r²SCAN+rVV10 with spin–orbit coupling": ["1.40 (×2): filled", "1.52 (×2): filled", "1.56 (×2): filled", "1.79 (×2): filled", "1.93 (×2): filled", "3.29 (×2): empty", "4.97 (×4): empty"]}, "nearest_atoms": ["Ni 0.00 0.00 2.38", "N -0.01 0.02 0.10", "B -0.01 -1.43 0.06", "B 1.25 0.75 0.06", "B -1.26 0.75 0.06"], "next_states_found": [{"higher_by_eV": {"HSE06": 0.02}, "net_spin_μB": 0, "structure": "One Ni lies 2.15 Å from the sheet's middle plane, in line with a site of N along the normal, with 1 N at 2.08 Å. Its moments are opposed (a broken-symmetry state), so this isn't a true gap between multiplets."}, {"higher_by_eV": {"HSE06": 0.26}, "net_spin_μB": 0, "structure": "One Ni lies 1.87 Å from the sheet's middle plane, in line with a site of N along the normal, with 1 N at 1.85 Å and 3 B at 2.34 Å."}]}, {"charge": -1, "method": "HSE06", "net_spin_μB": 1, "structure": "One Ni lies 2.49 Å from the sheet's middle plane, in line with a site of B along the normal, with 1 B at 2.15 Å. The sheet bends by 0.3 Å across the cell.", "largest_moments_μB": ["Ni 1.09"], "Bader_charges_e": ["Ni -0.45"], "one_electron_levels_in_the_gap_eV": {"HSE06": ["0.01: up, filled, 76% on Ni, 21% on N", "0.38 (×2): up, filled, 82% on N, 14% on B", "1.30: up, filled, 99% on Ni", "1.75 (×2): up, filled, 94% on Ni", "1.80: up, filled, 88% on Ni, 7% on N, 5% on B", "3.71: up, filled, 71% on Ni, 16% on N, 14% on B", "0.38 (×2): down, filled, 84% on N, 14% on B", "1.79: down, filled, 99% on Ni", "2.54 (×2): down, filled, 96% on Ni", "2.97: down, filled, 71% on Ni, 15% on B, 14% on N", "3.89: down, filled, 78% on Ni, 12% on N, 10% on B"], "r²SCAN+rVV10 with spin–orbit coupling": ["0.31 (×2): filled", "2.37: filled", "2.44: filled", "2.49: filled", "2.75: filled", "2.80: filled", "2.91: filled", "2.94: filled", "3.08: filled", "3.16: filled", "3.30: filled", "3.77: filled"]}, "charge_correction_eV": 1.01, "nearest_atoms": ["Ni 0.00 0.00 2.79", "B -0.01 -0.02 0.63", "N -0.01 1.44 0.28", "N 1.25 -0.75 0.27", "N -1.27 -0.75 0.28"]}], "lowest_neutral_shapes_of_the_search": [{"method": "r²SCAN+rVV10, roughly, in the small cell", "above_the_lowest_eV": 0.0, "net_spin_μB": 0, "structure": "One Ni lies 1.86 Å from the sheet's middle plane, in line with a site of N along the normal, with 1 N at 1.87 Å and 3 B at 2.33 (×2) and 2.35 Å."}, {"method": "r²SCAN+rVV10, roughly, in the small cell", "above_the_lowest_eV": 0.09, "net_spin_μB": 2, "structure": "One Ni lies 2.15 Å from the sheet's middle plane, in line with a site of N along the normal, with 1 N at 2.12 Å."}], "run_times": ["r²SCAN+rVV10 single point in our DFT code (50 atoms): 9 s on 4 vCPUs (AMD EPYC).", "r²SCAN+rVV10 rough relaxations of the search, up to eight in turn, in our DFT code, 23 runs (51 atoms): 19 to 5,377 s each on 4 vCPUs (AMD EPYC, Intel Xeon).", "relaxations with a learned potential, and not DFT (51 atoms): 13 s on one shared H100.", "relaxations with the learned potential PET-MAD, and not DFT (51 atoms): 92 s on 16 vCPUs (Intel Xeon).", "r²SCAN+rVV10 single point in our DFT code, 6 runs (162 to 163 atoms): 28 to 294 s each on 16 vCPUs (AMD EPYC).", "r²SCAN+rVV10 relaxation in our DFT code, 9 runs (163 atoms): 56 to 845 s each on 16 vCPUs (AMD EPYC).", "HSE06 single point in our DFT code (162 atoms): 16 s on one H200.", "HSE06 relaxation in our DFT code, 12 runs (163 atoms): 13 to 62 s each on one H200.", "HSE06 relaxation in our DFT code, 3 runs (163 atoms): 59 to 133 s each on one H100.", "HSE06 search for a lower electronic state in our DFT code, 2 runs (163 atoms): 39 to 208 s each on one H200.", "r²SCAN+rVV10 search for a lower electronic state in our DFT code, 5 runs (163 atoms): 182 to 1,981 s each on 16 vCPUs (AMD EPYC, Intel Xeon).", "screened hybrid single point in our DFT code (162 atoms): 33 s on one H200.", "screened hybrid single point with a search for a lower electronic state in our DFT code, 3 runs (163 atoms): 96 to 270 s each on one H200.", "rev-vdW-DF2 single point in our DFT code (162 atoms): 27 s on 16 vCPUs (AMD EPYC).", "rev-vdW-DF2 relaxation with a search for a lower electronic state in our DFT code, 4 runs (163 atoms): 114 to 690 s each on 16 vCPUs (AMD EPYC).", "r²SCAN+rVV10 spin–orbit single point in our DFT code (162 atoms): 14 s on one H200.", "r²SCAN+rVV10 spin–orbit single point with a search for a lower electronic state in our DFT code, 2 runs (163 atoms): 22 to 38 s each on one H200.", "HSE06 search for a lower electronic state in our DFT code, 3 runs (163 atoms): 95 to 276 s each on one H100.", "r²SCAN+rVV10 spin–orbit single point with a search for a lower electronic state in our DFT code, 2 runs (163 atoms): 17 to 27 s each on one H100.", "screened hybrid single point with a search for a lower electronic state in our DFT code (163 atoms): 376 s on one H100."]}